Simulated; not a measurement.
{"formula": "La2FeCo3Si4", "space_group": "P-4m2", "property": "magnetocrystalline anisotropy and orbital moments", "method": {"name": "r²SCAN with spin–orbit coupling, in the projected form, by second variation, summed by tetrahedra", "program": "dft", "known_error": "On 20 ferromagnetic metals in our tests, given their measured structures and orders, it had the measured easy direction for 16 and the anisotropy constant within a factor of two for 10, but another order can reverse its sign. r²SCAN has no unique form for spins that can tilt. On 60 random magnets with small cells, in the DFT code but with smearing, older PAW data and coarser k-meshes, the spin–orbit part in its multicollinear form, which we trust less, differed from the projected form's by a median of 21%, and had the other sign for 6. In the projected form, second variation came within 10% of self-consistent runs for 56 of the 58 of those that had both."}, "notes": ["The anisotropy is for 0 K, and includes the dipolar energy. We haven't tested the orbital moments against measurements.", "The remaining notes are on the crystal's structure and ground state.", "r²SCAN puts the magnetic metals Cr, Fe and Co too low in energy beside many of their compounds, so one that has been made can seem unstable, most of all where that element is among its competing phases.", "r²SCAN can give a metal moments that are too large, or that the real one lacks, and can choose the wrong order."], "caution": "The crystal's structure or ground state is in some doubt; see the notes after the results.", "values": {"anisotropy_constant_MJ_per_m3": 0.12, "anisotropy_energy_meV_per_magnetic_atom": 0.031, "easy_axis": "[110]", "hard_axis": "c", "direction_is_clear_of_the_k_point_error": true, "orbital_moments_μB": {"spins along [110]": {"Fe": 0.071, "Co1": 0.063, "Co2": 0.035, "Co3": 0.032}, "spins along [1 −1 0]": {"Fe": 0.062, "Co1": 0.061, "Co2": 0.046, "Co3": 0.046}}}, "structure": {"cell": {"a": 4.047, "c": 10.016}, "sites": [["La", "2g", 0, 0.5, 0.2526], ["Fe", "1a", 0, 0, 0], ["Co", "1b", 0.5, 0.5, 0], ["Co", "1c", 0.5, 0.5, 0.5], ["Co", "1d", 0, 0, 0.5], ["Si", "2g", 0, 0.5, 0.6082], ["Si", "2g", 0, 0.5, 0.888]], "relaxed_in": "r²SCAN", "starting_structure": "a guess, made by putting other elements into another crystal's structure, and relaxing or resizing it with learned potentials"}, "ground_state": {"method": "r²SCAN", "program": "dft", "energy_above_hull_meV_per_atom": 18, "magnetic_order": "antiferromagnetic", "kind_of_order_is_decided_in_this_method": false}, "notes_on_the_results": {"notes": ["In the calculated order, spins are opposed in half of the Co1–Fe pairs at 2.86 Å and in half of the Co2–Co3 pairs at 2.86 Å. An element's sites are numbered as they come in the structure. The real crystal's pattern can be another.", "Spin–orbit coupling is added to the collinear state by second variation. In r²SCAN the spin moments within atomic spheres are Fe ±1.96, Co1 ±1.11, Co2 ±0.86, Co3 ±0.85 μB. The magnetic atoms are taken to be those of Fe, Co1, Co2 and Co3.", "The easiest direction is [110]. Spins along [1 −1 0] cost 0.0305 meV per magnetic atom more, and along c, the hardest, 0.0451. The barrier between the first two is K = 0.119 MJ/m³, to within about 0.024 from the k-points and how they are summed. The order has less symmetry than the crystal, and these directions are for one of its domains.", "In meV per magnetic atom, the energy along [1 −1 0] less that along [110] is made of +0.0099 from spin–orbit coupling in second variation with smearing, +0.0125 from removing the smearing and +0.0081 from the dipolar fields between the atoms (without a sample's shape). Half the change in each element's spin–orbit energy is La +0.0002, Fe +0.0293, Co −0.0188, Si +0.0003. That splits what two elements cause together equally between them, and would add up to the first part if second order were exact. The shares leave out what removing the smearing adds, so they are at best a rough guide to which element causes the anisotropy.", "Orbital moments are means over a site's atoms, projected on orthogonalised (Löwdin) atomic orbitals, in second variation, and positive where parallel to the atom's spin.", "The dipolar part is summed over the spin density of the run without spin–orbit coupling. It leaves out each atom's field on itself, taking an atom to be all the points that lie nearest to it. With touching spheres as the atoms, it would be +0.0075 meV per magnetic atom, in place of +0.0081.", "In its projected form, r²SCAN sees the spin density only along the direction that is being tested, so a tilt of the spins away from that direction has no exchange field.", "The finest k-mesh has 1,024 points. The directions' energies are summed on it by tetrahedra, which have no smearing but converge more slowly with the k-mesh. The density, the spin and orbital moments and the elements' shares have a Gaussian smearing of 0.1 eV. The PAW data and the cutoff, of 561 eV, are the defaults of the DFT code.", "The remaining notes are on the crystal's structure and ground state.", "The magnetic order is undecided, since the lowest states are too close to rank with confidence.", "In its magnetic order, a distortion strains the crystal by up to 0.8%, which is averaged out in the structure that is given."]}, "run_times": {"this_property": ["r²SCAN single point (20 atoms, 128 k-points, spin-polarised): 37 s on 8 vCPUs (Intel Xeon).", "NumPy and SciPy, dipolar sum over the spin density: 6 s on 8 vCPUs (Intel Xeon).", "r²SCAN single point with force-theorem magnetic anisotropy, continued from the converged state, 2 runs (20 atoms, 128 k-points, spin-polarised): 4.1 min and 17 min (1,024-point k-mesh for the non-self-consistent bands) on 8 vCPUs (Intel Xeon).", "Together these used 2.9 vCPU-hours."]}}